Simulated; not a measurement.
{"material": "Co(0001) on Mg₂SiO₄(100) (olivine structure)", "family": "metal films on oxides and halides", "design": {"metal": "Co(0001)", "substrate": "Mg2SiO4(100)"}, "interface": "Co(0001) on Mg₂SiO₄(100) (olivine structure)", "metal_structure": "hcp", "model": "A clean film on a clean face, at 0 K. It is strained to a common cell with at least six of its atoms to a layer, and never to a smaller one or a multiple of that, even where the two lattices match, so it usually meets the face at many different sites. The work of adhesion is the work to part them, or twice the metal's surface energy if that is less. The contact angle follows from it by the Young–Dupré equation.", "method": "r²SCAN+rVV10 with PAW at 450 eV, in the DFT code. The learned potential PET-MAD searched for the face's reconstruction and the film's placing, and DFT relaxed the lowest that it found, with the ceramic's lower half held and the film's outer layers rigid. There is no dipole correction. Each material's crystal and surface energy, and an insulator's band edges, were calculated once beforehand, and aren't among this design's timed runs.", "check_against_measurements": {"summary": "The work of adhesion was compared with published wetting, mostly read at second hand (Harding 1970, Ogino 1973, Li 1992, Gladkikh 2015, and others). Nearly all is of liquid drops, whose works were divided by 0.78, the median ratio of the liquids' measured tensions to the calculated surface energies. On 46 pairs, changes were 0.73 J/m² off, against 0.84 for predicting none, but changes of substrate alone were no better than predicting none, and Fe, Co and Ni on silica came out about 1 J/m² too low. So the least change is supported only for a change of metal. A single contact angle, fitted to all pairs, does better, at 0.60. Pairs that reacted in the laboratory were left out, though some are allowed here, such as Ti on MgO. The angle was not scored, and the height and the barrier are unchecked. Three pairs that were found later, on Y₂O₃ and BaTiO₃, were missed by 0.4 to 0.6 J/m², and leave those figures nearly as they are. Only 16 of the listed crystals were compared, so the rest are unchecked, as are films of Sb, Bi and compounds.", "properties": {"work of adhesion": {"bar": "missed, with an error in a change of 0.73 J/m² where at most 0.45 was allowed, and 73% of signs right where 80% were needed", "least_change_taken_as_resolved": "0.8 J/m²"}}, "failed": {"a work of adhesion's change between two substrates": "an error in a change of 0.68 J/m², against a bar of 0.45 and 0.60 for predicting no change"}}, "known_limit": "The work to part is the strained film's, while the metal's surface energy is the unstrained one. The contact angle, the cap on the work of adhesion and any interface energy therefore mix the two, and may be biased where the strain changes the film's area by over 5%, as it does in this cell. The size of that bias wasn't calculated.", "warnings": ["The pair was screened for reactions by a potential with no spin, which can miss this metal's."], "work_of_adhesion_J_per_m2": 1.2, "work_to_part_J_per_m2": 1.2, "work_to_part_before_sides_relax_J_per_m2": 1.66, "work_to_part_by_PET_MAD_J_per_m2": 0.88, "given_back_as_sides_relax_J_per_m2": {"film": 0.24, "ceramic": 0.23}, "contact_angle_degrees": 122, "metal_surface_energy_J_per_m2": 2.55, "ceramic_surface_energy_mean_of_both_faces_J_per_m2": 1.37, "first_layer_above_highest_ceramic_atom_angstrom": 2.3, "first_layer_to_nearest_ceramic_atom": {"Co–Mg": {"least_angstrom": 2.62, "mean_angstrom": 3.15, "film_atoms": 12, "film_atoms_near_the_least": 5, "near_means_within_angstrom": 0.35}, "Co–O": {"least_angstrom": 1.95, "mean_angstrom": 3.15, "film_atoms": 12, "film_atoms_near_the_least": 2, "near_means_within_angstrom": 0.35}, "Co–Si": {"least_angstrom": 3.03, "mean_angstrom": 4.1, "film_atoms": 12, "film_atoms_near_the_least": 2, "near_means_within_angstrom": 0.35}}, "in_the_top_angstrom_of_a_cell_of_the_bare_face": "1 Mg, 2 O and 1 Si", "area_angstrom2": 56.5, "film_principal_strains": [-0.0377, -0.0699], "angle_as_laid_between_film_shortest_in_plane_bond_and_face_shortest_repeat_degrees": 0.0, "k_mesh": [5, 2, 1], "electron_barrier_with_HSE06_edges_eV": 3.63, "ceramic_HSE06_gap_on_its_mesh_eV": 6.75, "barrier_range_over_the_middle_atoms_eV": 0.4, "barrier_definition": "The bulk's HSE06 conduction edge, lined up on the electrostatic potential at the slab's middle atoms, less the slab's r²SCAN+rVV10 Fermi level. The range is the span of those atoms' line-ups. That span is between single sites of a thin, relaxed slab, and isn't the mean's error. In 173 test designs the innermost atoms alone moved the mean by at most about 0.25 eV.", "bulk_HSE06_and_r2SCAN_edges_seconds_on_16_CPUs": 66, "crystals": ["Mg₂SiO₄ is indexed in Pnma, with a = 10.146 Å, b = 5.956 Å, c = 4.743 Å, as DFT relaxed it. It started from the Crystallography Open Database's entry 9014297, which PET-MAD relaxed first."], "structure_relaxed_by_PET_MAD": {"cell_angstrom": [[0.0, 4.743, 0.0], [-11.911, 0.0, 0.0], [0.0, 0.0, 28.254]], "elements": ["Mg", "Mg", "O", "O", "O", "O", "Si", "Si", "O", "O", "O", "O", "Mg", "Mg", "Mg", "Mg", "O", "O", "O", "O", "Si", "Si", "O", "O", "O", "O", "Mg", "Mg", "Mg", "Mg", "O", "O", "O", "O", "Si", "Si", "O", "O", "O", "O", "Mg", "Mg", "Mg", "Mg", "O", "O", "O", "O", "Si", "Si", "O", "O", "O", "O", "Mg", "Mg", "Co", "Co", "Co", "Co", "Co", "Co", "Co", "Co", "Co", "Co", "Co", "Co", "Co", "Co", "Co", "Co", "Co", "Co", "Co", "Co", "Co", "Co", "Co", "Co", "Co", "Co", "Co", "Co", "Co", "Co", "Co", "Co", "Co", "Co", "Co", "Co", "Co", "Co", "Co", "Co", "Co", "Co", "Co", "Co", "Co", "Co", "Co", "Co"], "positions_angstrom": [[-1.492, 2.573, 5.5], [-7.447, 2.573, 5.5], [-3.137, 3.409, 5.678], [-9.093, 3.409, 5.678], [-5.801, 3.409, 5.678], [-11.757, 3.409, 5.678], [-4.469, 2.757, 6.356], [-10.425, 2.757, 6.356], [-4.469, 1.166, 6.511], [-10.424, 1.166, 6.511], [-1.491, 1.255, 6.859], [-7.447, 1.255, 6.859], [-11.864, 0.024, 7.341], [-5.908, 0.024, 7.341], [-3.03, 0.024, 7.342], [-8.986, 0.024, 7.342], [-4.469, 3.463, 7.875], [-10.424, 3.463, 7.875], [-1.491, 3.612, 8.245], [-7.446, 3.612, 8.245], [-1.49, 2.004, 8.363], [-7.446, 2.004, 8.363], [-2.788, 1.299, 9.05], [-8.743, 1.299, 9.05], [-0.193, 1.299, 9.05], [-6.149, 1.299, 9.05], [-4.467, 2.33, 9.618], [-10.422, 2.33, 9.618], [-1.487, 4.697, 10.213], [-7.449, 4.7, 10.218], [-3.179, 3.674, 10.757], [-9.12, 3.666, 10.755], [-5.758, 3.674, 10.758], [-11.722, 3.667, 10.752], [-4.469, 4.389, 11.458], [-10.422, 4.371, 11.455], [-4.468, 1.253, 11.585], [-10.42, 1.239, 11.485], [-1.561, 1.062, 11.954], [-7.371, 1.06, 11.967], [-0.02, 2.355, 12.46], [-5.993, 2.403, 12.468], [-2.942, 2.401, 12.467], [-8.913, 2.354, 12.47], [-4.467, 3.653, 12.958], [-10.423, 3.62, 12.937], [-1.494, 3.494, 13.275], [-7.44, 3.494, 13.286], [-1.446, 0.334, 13.453], [-7.486, 0.334, 13.468], [-2.752, 0.984, 14.26], [-8.847, 0.991, 14.027], [-0.089, 0.995, 14.015], [-6.182, 0.982, 14.279], [-4.468, 0.006, 14.535], [-10.428, 0.006, 14.532], [-12.402, 4.692, 16.791], [-12.4, 7.042, 16.728], [-14.409, 5.871, 16.21], [-16.342, 4.717, 16.968], [-14.418, 8.26, 16.69], [-16.333, 7.053, 16.816], [-18.298, 5.878, 16.244], [-20.315, 4.687, 16.796], [-18.317, 8.266, 16.723], [-20.306, 7.051, 16.768], [-22.317, 5.878, 16.925], [-22.315, 8.228, 16.851], [-11.824, 5.86, 18.762], [-11.831, 8.224, 18.73], [-13.804, 7.02, 18.598], [-15.772, 5.879, 18.819], [-13.809, 4.679, 18.659], [-15.763, 8.216, 18.801], [-17.771, 7.021, 18.657], [-19.728, 5.86, 18.721], [-17.777, 4.669, 18.752], [-19.733, 8.226, 18.707], [-21.713, 7.049, 18.802], [-21.72, 4.669, 18.782], [-12.443, 4.672, 20.75], [-12.443, 7.044, 20.75], [-14.428, 5.858, 20.75], [-16.414, 4.672, 20.75], [-14.428, 8.23, 20.75], [-16.414, 7.044, 20.75], [-18.399, 5.858, 20.75], [-20.384, 4.672, 20.75], [-18.399, 8.23, 20.75], [-20.384, 7.044, 20.75], [-22.369, 5.858, 20.75], [-22.369, 8.23, 20.75], [-11.781, 5.858, 22.754], [-11.781, 8.23, 22.754], [-13.766, 7.044, 22.754], [-15.752, 5.858, 22.754], [-13.766, 4.672, 22.754], [-15.752, 8.23, 22.754], [-17.737, 7.044, 22.754], [-19.722, 5.858, 22.754], [-17.737, 4.672, 22.754], [-19.722, 8.23, 22.754], [-21.708, 7.044, 22.754], [-21.708, 4.672, 22.754]]}, "structure_relaxed_by_DFT": {"cell_angstrom": [[0.0, 4.743, 0.0], [-11.911, 0.0, 0.0], [0.0, 0.0, 28.254]], "elements": ["Mg", "Mg", "O", "O", "O", "O", "Si", "Si", "O", "O", "O", "O", "Mg", "Mg", "Mg", "Mg", "O", "O", "O", "O", "Si", "Si", "O", "O", "O", "O", "Mg", "Mg", "Mg", "Mg", "O", "O", "O", "O", "Si", "Si", "O", "O", "O", "O", "Mg", "Mg", "Mg", "Mg", "O", "O", "O", "O", "Si", "Si", "O", "O", "O", "O", "Mg", "Mg", "Co", "Co", "Co", "Co", "Co", "Co", "Co", "Co", "Co", "Co", "Co", "Co", "Co", "Co", "Co", "Co", "Co", "Co", "Co", "Co", "Co", "Co", "Co", "Co", "Co", "Co", "Co", "Co", "Co", "Co", "Co", "Co", "Co", "Co", "Co", "Co", "Co", "Co", "Co", "Co", "Co", "Co", "Co", "Co", "Co", "Co", "Co", "Co"], "positions_angstrom": [[-1.492, 2.573, 5.5], [-7.447, 2.573, 5.5], [-3.137, 3.409, 5.678], [-9.093, 3.409, 5.678], [-5.801, 3.409, 5.678], [-11.757, 3.409, 5.678], [-4.469, 2.757, 6.356], [-10.425, 2.757, 6.356], [-4.469, 1.166, 6.511], [-10.424, 1.166, 6.511], [-1.491, 1.255, 6.859], [-7.447, 1.255, 6.859], [-11.864, 0.024, 7.341], [-5.908, 0.024, 7.341], [-3.03, 0.024, 7.342], [-8.986, 0.024, 7.342], [-4.469, 3.463, 7.875], [-10.424, 3.463, 7.875], [-1.491, 3.612, 8.245], [-7.446, 3.612, 8.245], [-1.49, 2.004, 8.363], [-7.446, 2.004, 8.363], [-2.788, 1.299, 9.05], [-8.743, 1.299, 9.05], [-0.193, 1.299, 9.05], [-6.149, 1.299, 9.05], [-4.467, 2.33, 9.618], [-10.422, 2.33, 9.618], [-1.473, 4.681, 10.169], [-7.451, 4.688, 10.182], [-3.169, 3.661, 10.744], [-9.112, 3.652, 10.778], [-5.76, 3.66, 10.748], [-11.715, 3.653, 10.771], [-4.464, 4.366, 11.44], [-10.414, 4.354, 11.474], [-4.464, 1.23, 11.552], [-10.415, 1.222, 11.524], [-1.517, 1.038, 11.914], [-7.392, 1.038, 11.945], [-0.012, 2.336, 12.463], [-5.988, 2.368, 12.416], [-2.938, 2.361, 12.399], [-8.906, 2.337, 12.478], [-4.461, 3.61, 12.934], [-10.42, 3.605, 12.968], [-1.508, 3.451, 13.267], [-7.414, 3.457, 13.29], [-1.448, 0.293, 13.391], [-7.474, 0.3, 13.43], [-2.792, 0.944, 14.154], [-8.807, 0.953, 14.065], [-0.131, 0.949, 14.059], [-6.136, 0.942, 14.213], [-4.457, -0.089, 14.529], [-10.421, 0.018, 14.541], [-12.421, 4.855, 16.924], [-12.42, 7.19, 16.924], [-14.394, 6.038, 16.052], [-16.287, 4.891, 17.139], [-14.388, 8.4, 16.803], [-16.293, 7.158, 17.044], [-18.261, 6.028, 16.145], [-20.239, 4.842, 16.982], [-18.227, 8.4, 16.881], [-20.219, 7.188, 16.996], [-22.283, 6.024, 17.115], [-22.293, 8.38, 17.072], [-11.87, 6.006, 19.032], [-11.885, 8.377, 19.001], [-13.881, 7.169, 18.847], [-15.832, 6.011, 19.163], [-13.883, 4.84, 18.861], [-15.836, 8.37, 19.106], [-17.829, 7.165, 18.918], [-19.793, 6.004, 19.015], [-17.834, 4.834, 18.97], [-19.787, 8.375, 19.022], [-21.777, 7.196, 19.078], [-21.779, 4.812, 19.073], [-12.438, 4.808, 21.137], [-12.438, 7.18, 21.137], [-14.423, 5.994, 21.137], [-16.408, 4.808, 21.137], [-14.423, 8.366, 21.137], [-16.408, 7.18, 21.137], [-18.394, 5.994, 21.137], [-20.379, 4.808, 21.137], [-18.394, 8.366, 21.137], [-20.379, 7.18, 21.137], [-22.364, 5.994, 21.137], [-22.364, 8.366, 21.137], [-11.776, 5.994, 23.14], [-11.776, 8.366, 23.14], [-13.761, 7.18, 23.14], [-15.747, 5.994, 23.14], [-13.761, 4.808, 23.14], [-15.747, 8.366, 23.14], [-17.732, 7.18, 23.14], [-19.717, 5.994, 23.14], [-17.732, 4.808, 23.14], [-19.717, 8.366, 23.14], [-21.702, 7.18, 23.14], [-21.702, 4.808, 23.14]]}, "notes_on_the_results": {"warnings": ["The ceramic's top, from which the height is taken, is at its highest Mg, and 0.24 Å above the bare face's. Of the atoms in its outer 1 Å, 2 of 2 Mg have risen by 0.23 to 0.24 Å. The rest have kept their heights within 0.1 Å."]}, "run_times": ["search of a film's placings with PET-MAD (104 atoms): 96 s on 16 vCPUs (AMD EPYC).", "r²SCAN+rVV10 relaxation of a slab (104 atoms): 850 s on 60 vCPUs (Intel Xeon).", "r²SCAN+rVV10 relaxation of a slab, 4 runs (48 to 56 atoms): 89 to 1,705 s each on 16 vCPUs (AMD EPYC, Intel Xeon).", "r²SCAN+rVV10 levels of a slab (104 atoms): 68 s on 60 vCPUs (AMD EPYC)."]}